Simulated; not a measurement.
{"material": "Pm-3n Nb₃Sn(100) on P-3m1 Ta₂C(0001)", "family": "joints between two conductors", "design": {"substrate": "Ta2C", "film": "Nb3Sn", "fit": 1}, "method": "One abrupt interface between two stoichiometric slabs in vacuum, at 0 K, with the film strained to the substrate. Indices are on the axes of each space group's standard setting. Each crystal was relaxed beforehand in r²SCAN+rVV10 in VASP. The learned potential PET-MAD ranked its faces and endings, and with D3 chose the arrangement, and but for magnetic metals and some other magnets set the film's thinning and inner displacements and each slab's far face, which DFT holds as they are. r²SCAN+rVV10 in our DFT code (PAW, 480 eV, dipole correction) relaxed up to 6 Å on each side of the interface, and the same atoms of each slab alone, for up to three pairs of endings. The values are those of the pair with the highest work of separation less the cost of its two cuts, which is the potential's less what the bare slabs gain in DFT.", "check_against_measurements": {"summary": "The works were compared with published values for 30 pairs. The 6 pairs of solid elements, whose values rest on estimated surface energies, were 0.27 J/m² off (root mean square), but the 24 of a metal on a carbide, nitride or boride, mostly measured as liquid drops and then raised by 28% (the median by which the solid metals' calculated surface energies exceed their liquids' measured surface tensions), were 1.3 J/m² too high on average, and their differences hardly beat predicting none (1.15 against 1.26 J/m²). The work functions of 41 faces, nearly all of elements, were 0.31 eV off, and 0.11 eV too low on average. Works between other compounds, and the distance, are unchecked. About a fifth of the library was added after this comparison: most of its magnets, ordered alloys and semimetals, every crystal of over 24 atoms, and those with Pr, Nd or a noble gas.", "properties": {"work of separation": {"bar": "missed, with an error in a change of 1.18 J/m², against a bar of 0.45 and 1.44 for predicting no change", "least_change_taken_as_resolved": "1.45 J/m²"}, "contact potential": {"bar": "missed, with an error in a change of 0.41 eV, against a bar of 0.30 and 0.82 for predicting no change", "least_change_taken_as_resolved": "0.45 eV"}}}, "warnings": ["Nothing tests how far the two crystals would react in time, or whether this interface could be grown. Other faces, endings or oxygen contents can give very different values."], "substrate": {"formula": "Ta2C", "space_group": "P-3m1", "lattice_lengths_A": [3.103, 3.103, 4.935], "face": "(0001)", "cells_in_the_ending": 1, "outer_planes_before_relaxing": "Ta, C at 1.3 Å, Ta at 2.5 Å", "on_the_relaxed_bare_face": "each element's outermost atom lies at a depth of 0.0 Å for Ta and 1.2 Å for C", "bare_work_function_eV": 5.05}, "film": {"formula": "Nb3Sn", "space_group": "Pm-3n", "lattice_lengths_A": [5.291, 5.291, 5.291], "face": "(100)", "cells_in_the_ending": 1, "outer_planes_before_relaxing": "Nb₂Sn, Nb at 1.3 Å, Nb₂Sn at 2.6 Å", "on_the_relaxed_bare_face": "each element's outermost atom lies at a depth of 0.0 Å for Sn and 0.3 Å for Nb", "note": "The lattice lengths are the unstrained crystal's, and the bare levels the strained film's.", "bare_work_function_eV": 4.16}, "fit": "3 cells of Nb₃Sn(100) on 10 of Ta₂C(0001), with [010] along [1-100], in 83.4 Å² and 150 atoms; the film is strained by +1.6% and −2.3% in the plane and +0.4% along its normal", "values": {"work_of_separation_J_per_m2": 4.45, "shortest_distance_across_A": 2.85, "contact_potential_eV": -0.89}, "standard_errors": {}, "definitions": {"work_of_separation_J_per_m2": "The energy to part the interface into two relaxed slabs, with the film still strained.", "shortest_distance_across_A": "The shortest distance between an atom of the substrate and one of the film.", "contact_potential_eV": "The film's work function less the substrate's, on the bare faces that join."}, "search": ["the learned potential PET-MAD, with D3's dispersion, relaxed 32 placings of 2 pairs of endings, and has a work of separation of 4.82 J/m² for this one", "Ta₂C ends, before relaxing and in one cell of its face, in Ta, C at 1.3 Å, Ta at 2.5 Å", "Nb₃Sn ends, before relaxing and in one cell of its face, in Nb₂Sn, Nb at 1.3 Å, Nb₂Sn at 2.6 Å"], "other_endings": ["in the same DFT with Nb₃Sn ending in Nb, Nb₂Sn at 1.3 Å, Nb at 2.6 Å, which ranks 0.31 J/m² behind: contact potential −1.35 eV and work of separation 4.08 J/m², with a bare work function of 3.70 eV for Nb₃Sn and Nb–Ta nearest across (its joined cell's furthest atom, of Nb, moved 0.41 Å)"], "bonding": "shortest distance across 2.85 Å (Sn–Ta, the film's atom first); contacts within 1.17 times their covalent radii and 0.7 Å of both atoms' shortest: Sn–Ta 10.8 per nm² at 2.85–3.38 Å, Nb–Ta 20.4 per nm² at 2.85–3.33 Å", "structure": {"cell_A": [[0.0, 5.374, 0.0], [-15.513, 0.0, 0.0], [0.0, 0.0, 40.32]], "symbols": "Ta C Ta Ta C Ta Ta C Ta Ta C Ta Ta C Ta Ta C Ta Ta C Ta Ta C Ta Ta C Ta Ta C Ta Ta C Ta Ta C Ta Ta C Ta Ta C Ta Ta C Ta Ta C Ta Ta C Ta Ta C Ta Ta C Ta Ta C Ta Ta C Ta Ta C Ta Ta C Ta Ta C Ta Ta C Ta Ta C Ta Ta C Ta Ta C Ta Ta C Ta Ta C Ta Nb Nb Nb Sn Nb Nb Nb Sn Nb Nb Nb Sn Nb Nb Nb Sn Nb Nb Nb Sn Nb Nb Nb Sn Nb Nb Nb Sn Nb Nb Nb Sn Nb Nb Nb Sn Nb Nb Nb Sn Nb Nb Nb Sn Nb Nb Nb Sn Nb Nb Nb Sn Nb Nb Nb Sn Nb Nb Nb Sn", "substrate_atoms": 90, "positions_from_the_learned_potential_A": [[-10.86, 0.9, 6.97], [-12.41, 0.0, 8.24], [-12.41, 1.8, 9.48], [-10.86, 0.9, 11.9], [-12.41, 0.0, 13.15], [-12.41, 1.79, 14.4], [-10.86, 0.89, 16.83], [-12.39, 0.02, 18.08], [-12.38, 1.8, 19.36], [-12.41, 3.59, 6.97], [-13.96, 2.69, 8.24], [-13.96, 4.48, 9.48], [-12.41, 3.58, 11.9], [-13.96, 2.69, 13.15], [-13.96, 4.48, 14.4], [-12.4, 3.58, 16.84], [-13.96, 2.66, 18.08], [-13.96, 4.48, 19.26], [-7.76, 0.9, 6.97], [-9.3, 0.0, 8.24], [-9.3, 1.8, 9.48], [-7.76, 0.9, 11.9], [-9.31, 0.0, 13.15], [-9.31, 1.79, 14.4], [-7.76, 0.9, 16.81], [-9.3, 5.35, 18.08], [-9.29, 1.78, 19.26], [-9.31, 3.59, 6.97], [-10.85, 2.69, 8.24], [-10.85, 4.48, 9.48], [-9.31, 3.58, 11.9], [-10.86, 2.69, 13.15], [-10.86, 4.48, 14.4], [-9.31, 3.58, 16.82], [-10.85, 2.68, 18.08], [-10.86, 4.48, 19.37], [-4.65, 0.9, 6.97], [-6.2, 0.0, 8.24], [-6.2, 1.8, 9.48], [-4.65, 0.9, 11.9], [-6.21, 0.0, 13.15], [-6.21, 1.79, 14.4], [-4.66, 0.9, 16.79], [-6.2, 0.03, 18.05], [-6.19, 1.84, 19.35], [-6.2, 3.59, 6.97], [-7.75, 2.69, 8.24], [-7.75, 4.48, 9.48], [-6.21, 3.58, 11.9], [-7.76, 2.69, 13.15], [-7.76, 4.48, 14.4], [-6.21, 3.59, 16.8], [-7.74, 2.7, 18.07], [-7.71, 4.51, 19.34], [-1.55, 0.9, 6.97], [-3.1, 0.0, 8.24], [-3.1, 1.8, 9.48], [-1.55, 0.9, 11.9], [-3.1, 0.0, 13.15], [-3.1, 1.79, 14.4], [-1.55, 0.88, 16.81], [-3.1, 5.36, 18.04], [-3.11, 1.77, 19.25], [-3.1, 3.59, 6.97], [-4.65, 2.69, 8.24], [-4.65, 4.48, 9.48], [-3.1, 3.58, 11.9], [-4.65, 2.69, 13.15], [-4.65, 4.48, 14.4], [-3.1, 3.57, 16.81], [-4.67, 2.68, 18.04], [-4.66, 4.51, 19.27], [-13.96, 0.9, 6.97], [-15.51, 0.0, 8.24], [-15.51, 1.8, 9.48], [-13.96, 0.9, 11.9], [0.0, 0.0, 13.15], [0.0, 1.79, 14.4], [-13.96, 0.9, 16.84], [-0.01, 0.01, 18.07], [-0.03, 1.77, 19.35], [-15.51, 3.59, 6.97], [-1.55, 2.69, 8.24], [-1.55, 4.48, 9.48], [-15.51, 3.58, 11.9], [-1.55, 2.69, 13.15], [-1.55, 4.48, 14.4], [-15.51, 3.57, 16.85], [-1.55, 2.67, 18.07], [-1.56, 4.46, 19.35], [-6.4, 3.19, 33.35], [-7.61, 0.5, 32.09], [-5.18, 0.5, 32.09], [-8.98, 3.19, 32.29], [-6.4, 3.18, 30.88], [-8.98, 4.52, 29.55], [-8.98, 1.85, 29.55], [-6.39, 0.5, 29.45], [-6.39, 3.18, 28.21], [-7.69, 0.5, 26.86], [-5.09, 0.49, 26.86], [-8.98, 3.18, 26.86], [-6.39, 3.22, 25.45], [-8.96, 4.57, 24.25], [-8.99, 1.9, 24.19], [-6.4, 0.55, 24.26], [-6.4, 3.29, 22.68], [-7.7, 0.72, 21.69], [-5.09, 0.54, 21.68], [-9.04, 3.39, 21.63], [-1.22, 3.19, 33.35], [-2.44, 0.5, 32.09], [-0.01, 0.5, 32.09], [-3.81, 3.19, 32.29], [-1.22, 3.18, 30.88], [-3.81, 4.52, 29.55], [-3.81, 1.85, 29.55], [-1.22, 0.5, 29.45], [-1.22, 3.18, 28.21], [-2.52, 0.5, 26.86], [-15.44, 0.49, 26.86], [-3.81, 3.18, 26.86], [-1.22, 3.15, 25.48], [-3.83, 4.52, 24.21], [-3.79, 1.86, 24.2], [-1.23, 0.45, 24.29], [-1.2, 3.09, 22.76], [-2.46, 0.49, 21.69], [-15.42, 0.23, 21.76], [-3.76, 3.21, 21.61], [-11.57, 3.19, 33.35], [-12.78, 0.5, 32.09], [-10.35, 0.5, 32.09], [-14.15, 3.19, 32.29], [-11.57, 3.18, 30.88], [-14.15, 4.52, 29.55], [-14.15, 1.85, 29.55], [-11.57, 0.5, 29.45], [-11.57, 3.18, 28.21], [-12.86, 0.5, 26.86], [-10.26, 0.49, 26.86], [-14.15, 3.18, 26.86], [-11.56, 3.17, 25.48], [-14.14, 4.46, 24.2], [-14.16, 1.79, 24.28], [-11.56, 0.48, 24.28], [-11.57, 3.16, 22.78], [-12.88, 0.3, 21.73], [-10.32, 0.64, 21.7], [-14.13, 2.93, 21.65]], "relaxed_positions_A": [[-10.86, 0.9, 6.97], [-12.41, 0.0, 8.24], [-12.41, 1.8, 9.48], [-10.86, 0.9, 11.9], [-12.41, 0.0, 13.15], [-12.41, 1.79, 14.4], [-10.87, 0.89, 16.85], [-12.41, 0.01, 18.09], [-12.39, 1.8, 19.39], [-12.41, 3.59, 6.97], [-13.96, 2.69, 8.24], [-13.96, 4.48, 9.48], [-12.41, 3.58, 11.9], [-13.96, 2.69, 13.15], [-13.96, 4.48, 14.4], [-12.41, 3.58, 16.86], [-13.96, 2.67, 18.1], [-13.97, 4.49, 19.29], [-7.76, 0.9, 6.97], [-9.3, 0.0, 8.24], [-9.3, 1.8, 9.48], [-7.76, 0.9, 11.9], [-9.31, 0.0, 13.15], [-9.31, 1.79, 14.4], [-7.76, 0.9, 16.83], [-9.31, 5.35, 18.09], [-9.28, 1.78, 19.29], [-9.31, 3.59, 6.97], [-10.85, 2.69, 8.24], [-10.85, 4.48, 9.48], [-9.31, 3.58, 11.9], [-10.86, 2.69, 13.15], [-10.86, 4.48, 14.4], [-9.31, 3.59, 16.84], [-10.86, 2.68, 18.1], [-10.87, 4.48, 19.38], [-4.65, 0.9, 6.97], [-6.2, 0.0, 8.24], [-6.2, 1.8, 9.48], [-4.65, 0.9, 11.9], [-6.21, 0.0, 13.15], [-6.21, 1.79, 14.4], [-4.66, 0.9, 16.82], [-6.21, 0.02, 18.06], [-6.21, 1.83, 19.34], [-6.2, 3.59, 6.97], [-7.75, 2.69, 8.24], [-7.75, 4.48, 9.48], [-6.21, 3.58, 11.9], [-7.76, 2.69, 13.15], [-7.76, 4.48, 14.4], [-6.21, 3.59, 16.82], [-7.75, 2.69, 18.07], [-7.71, 4.5, 19.35], [-1.55, 0.9, 6.97], [-3.1, 0.0, 8.24], [-3.1, 1.8, 9.48], [-1.55, 0.9, 11.9], [-3.1, 0.0, 13.15], [-3.1, 1.79, 14.4], [-1.55, 0.89, 16.84], [-3.1, 5.36, 18.06], [-3.14, 1.77, 19.28], [-3.1, 3.59, 6.97], [-4.65, 2.69, 8.24], [-4.65, 4.48, 9.48], [-3.1, 3.58, 11.9], [-4.65, 2.69, 13.15], [-4.65, 4.48, 14.4], [-3.1, 3.58, 16.84], [-4.67, 2.68, 18.05], [-4.68, 4.49, 19.3], [-13.96, 0.9, 6.97], [-15.51, 0.0, 8.24], [-15.51, 1.8, 9.48], [-13.96, 0.9, 11.9], [0.0, 0.0, 13.15], [0.0, 1.79, 14.4], [-13.97, 0.9, 16.86], [-0.02, 0.01, 18.09], [-0.04, 1.79, 19.38], [-15.51, 3.59, 6.97], [-1.55, 2.69, 8.24], [-1.55, 4.48, 9.48], [-15.51, 3.58, 11.9], [-1.55, 2.69, 13.15], [-1.55, 4.48, 14.4], [-15.52, 3.57, 16.87], [-1.57, 2.68, 18.09], [-1.57, 4.48, 19.37], [-6.38, 3.17, 33.43], [-7.6, 0.49, 32.17], [-5.17, 0.49, 32.17], [-8.97, 3.17, 32.37], [-6.38, 3.17, 30.96], [-8.97, 4.5, 29.62], [-8.97, 1.84, 29.62], [-6.38, 0.48, 29.53], [-6.38, 3.17, 28.29], [-7.68, 0.48, 26.94], [-5.08, 0.48, 26.94], [-8.97, 3.17, 26.94], [-6.39, 3.2, 25.53], [-8.94, 4.56, 24.34], [-8.98, 1.9, 24.23], [-6.38, 0.53, 24.32], [-6.38, 3.29, 22.66], [-7.7, 0.76, 21.74], [-5.06, 0.6, 21.72], [-9.05, 3.41, 21.66], [-1.21, 3.17, 33.43], [-2.43, 0.49, 32.17], [0.0, 0.49, 32.17], [-3.8, 3.17, 32.37], [-1.21, 3.17, 30.96], [-3.8, 4.5, 29.62], [-3.8, 1.84, 29.62], [-1.21, 0.48, 29.53], [-1.21, 3.17, 28.29], [-2.51, 0.48, 26.94], [-15.43, 0.48, 26.94], [-3.8, 3.17, 26.94], [-1.21, 3.14, 25.57], [-3.84, 4.52, 24.29], [-3.77, 1.85, 24.26], [-1.22, 0.43, 24.36], [-1.17, 3.07, 22.84], [-2.43, 0.52, 21.75], [-15.4, 0.2, 21.82], [-3.71, 3.25, 21.67], [-11.56, 3.17, 33.43], [-12.77, 0.49, 32.17], [-10.34, 0.49, 32.17], [-14.14, 3.17, 32.37], [-11.56, 3.17, 30.96], [-14.14, 4.5, 29.62], [-14.14, 1.84, 29.62], [-11.55, 0.48, 29.53], [-11.55, 3.17, 28.29], [-12.85, 0.48, 26.94], [-10.25, 0.48, 26.94], [-14.14, 3.17, 26.94], [-11.55, 3.16, 25.57], [-14.13, 4.44, 24.25], [-14.15, 1.77, 24.36], [-11.55, 0.47, 24.35], [-11.57, 3.15, 22.85], [-12.86, 0.26, 21.79], [-10.32, 0.67, 21.74], [-14.11, 2.9, 21.68]], "largest_force_eV_per_A": 0.05}, "run_times": ["structure search with the learned potential PET-MAD and D3 (150 atoms): 164 s on 16 vCPUs (AMD EPYC).", "r²SCAN+rVV10 relaxation of a slab in our DFT code, 5 runs (60 to 150 atoms): 126 to 1,017 s each on 16 vCPUs (Intel Xeon).", "r²SCAN+rVV10 single point of a slab in our DFT code, 5 runs (60 to 150 atoms): 33 to 428 s each on 16 vCPUs (AMD EPYC, Intel Xeon)."]}